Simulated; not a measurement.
{"formula": "YBi2TaO8", "space_group": "Cmmm", "property": "Bader charges", "method": {"name": "r²SCAN, with Bader's analysis of the density", "program": "our DFT code", "known_error": "In our tests on over 100 crystals, our DFT code's and VASP's mean charges of an element differed by 0.01 e in the median, and by about 0.3 e at most, in perchlorates, where our DFT code's match a calculation with all the electrons."}, "notes": ["Sites are numbered by element in the order of the structure's list, and are given only where an element's atoms differ by 0.05 e or more.", "A Bader charge is not an oxidation state: in a salt it's usually smaller, and in an alloy it also counts how the atoms share the space.", "Our own script averages the atoms' charges, and gives any maximum of the density on a bond between two like atoms of a non-metal or metalloid to those atoms.", "Electrons between the atoms, as in an electride, count as an atom's unless the density has a maximum there.", "The values leave out spin–orbit coupling."], "caution": "The crystal's structure or ground state is in some doubt; see the notes after the results.", "values": {"mean_charges_e": {"Y": 2.29, "Bi": 2.28, "Ta": 3.02, "O": -1.23}, "charges_of_unlike_sites_e": {"O1": -1.22, "O2": -1.18, "O3": -1.27}, "mean_basin_volumes_Å3": {"Y": 12.9, "Bi": 15.2, "Ta": 9.3, "O": 14.8}}, "structure": {"cell": {"a": 7.059, "b": 7.091, "c": 6.827}, "sites": [["Y", "2a", 0, 0, 0], ["Bi", "4l", 0, 0.5, 0.2553], ["Ta", "2d", 0, 0, 0.5], ["O", "4i", 0, 0.3151, 0], ["O", "4j", 0, 0.285, 0.5], ["O", "8o", 0.1837, 0, 0.2787]], "relaxed_in": "r²SCAN", "starting_structure": "a calculated one from the Alexandria database"}, "ground_state": {"method": "r²SCAN", "program": "our DFT code", "energy_above_hull_meV_per_atom": 118, "magnetic_order": "none"}, "notes_on_the_results": {"notes": ["The remaining notes are on the crystal's structure and ground state.", "By the formula's charges, its Bi has a partly filled s shell, so in the real crystal those ions may split into two valences and open a gap. In our tests BaBiO₃, SrBiO₃ and BiO₂ were metals with one Bi site, but had gaps in lower forms with two."]}, "run_times": {"this_property": ["Our DFT code, r²SCAN single point with Bader charges (12 atoms, 500 k-points): 24 s on 4 vCPUs (AMD EPYC)."]}}